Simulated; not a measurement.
{"formula": "Zr8O2N", "space_group": "P-3m1", "property": "Bader charges", "method": {"name": "r²SCAN, with Bader's analysis of the density", "program": "our DFT code", "known_error": "In our tests on over 100 crystals, our DFT code's and VASP's mean charges of an element differed by 0.01 e in the median, and by about 0.3 e at most, in perchlorates, where our DFT code's match a calculation with all the electrons."}, "notes": ["Sites are numbered by element in the order of the structure's list, and are given only where an element's atoms differ by 0.05 e or more.", "A Bader charge is not an oxidation state: in a salt it's usually smaller, and in an alloy it also counts how the atoms share the space.", "Our own script averages the atoms' charges, and gives any maximum of the density on a bond between two like atoms of a non-metal or metalloid to those atoms.", "Electrons between the atoms, as in an electride, count as an atom's unless the density has a maximum there."], "values": {"mean_charges_e": {"Zr": 0.62, "O": -1.48, "N": -1.97}, "charges_of_unlike_sites_e": {"Zr1": 0.41, "Zr2": 0.69}, "mean_basin_volumes_Å3": {"Zr": 21.2, "O": 11.6, "N": 11.8}}, "structure": {"cell": {"a": 6.806, "c": 5.089}, "sites": [["Zr", "2d", "1/3", "2/3", 0.2343], ["Zr", "6i", 0.1569, 0.8431, 0.7502], ["O", "2d", "1/3", "2/3", 0.7757], ["N", "1a", 0, 0, 0]], "relaxed_in": "r²SCAN", "starting_structure": "a calculated one from the Alexandria database"}, "ground_state": {"method": "r²SCAN", "program": "our DFT code", "energy_above_hull_meV_per_atom": 94, "magnetic_order": "none"}, "run_times": {"this_property": ["Our DFT code, r²SCAN single point with Bader charges (11 atoms, 576 k-points): 38 s on 4 vCPUs (AMD EPYC)."]}}